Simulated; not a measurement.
{"material": "amorphous Zn₅₇Si₃₀Ge₁₃ oxide", "nominal_atomic_percent": {"Ge": 5.35, "O": 58.85, "Si": 12.35, "Zn": 23.46}, "how_its_cells_were_made": "The learned potential PET-MAD-S 1.6 cooled 6 melts of about 99 atoms (starting temperature 3300 to 4000 K) at 73 to 87 K/ps, with its pressure corrected to DFT's, to 45% of their starting temperature, and then to 300 K in a few ps. VASP, in r²SCAN+rVV10 without spin, then relaxed each glass's atoms and volume at 0 K. Springs kept the hot anions from pairing. So fast a quench leaves more disorder than a real glass has, and the composition may really crystallise or unmix.", "cell": "Number 2 of 6. One cell's values scatter about the glass's.", "atoms_in_the_cell": {"Ge": 6, "O": 59, "Si": 12, "Zn": 23}, "structure": {"method": "A learned potential's quench, last relaxed in r²SCAN+rVV10 by our DFT code.", "cubic_cell_side_angstrom": 10.831, "positions_angstrom": {"Ge": [[3.35, 3.86, 5.02], [5.84, 7.57, 8.62], [0.54, 7.62, 6.01], [1.7, 8.39, 0.83], [9.64, 3.54, 7.59], [10.54, 10.07, 4.24]], "O": [[10.53, 1.97, 7.52], [1.82, 3.23, 5.38], [2.15, 5.21, 8.26], [4.06, 5.1, 6.04], [8.49, 7.48, 10.37], [4.72, 7.53, 7.19], [0.09, 8.38, 4.49], [3.49, 0.68, 2.9], [8.53, 4.17, 3.57], [9.92, 7.61, 6.98], [0.26, 6.75, 9.54], [1.94, 10.06, 1.3], [4.76, 5.19, 1.24], [7.91, 9.84, 0.76], [7.39, 3.78, 0.43], [7.85, 8.77, 5.71], [6.64, 1.14, 4.78], [1.62, 1.78, 1.43], [7.39, 5.94, 5.35], [10.79, 8.2, 0.8], [6.45, 0.91, 9.86], [0.84, 10.69, 8.2], [2.66, 8.21, 10.21], [8.6, 9.67, 8.08], [4.99, 3.38, 9.63], [0.38, 5.13, 3.13], [5.31, 8.15, 1.6], [9.92, 5.62, 0.69], [5.96, 9.05, 9.49], [10.52, 4.32, 8.96], [8.21, 7.19, 2.57], [7.74, 1.23, 2.16], [1.92, 8.21, 6.97], [5.49, 7.6, 4.25], [3.45, 10.7, 5.53], [5.98, 4.66, 3.62], [9.66, 0.09, 5.45], [5.49, 1.72, 7.16], [2.38, 2.15, 8.25], [9.71, 4.37, 6.12], [4.5, 2.54, 4.94], [6.92, 3.48, 5.76], [9.15, 10.03, 3.12], [3.39, 4.53, 3.34], [1.29, 10.72, 3.94], [3.67, 10.27, 8.19], [10.14, 3.05, 1.13], [1.4, 6.22, 5.38], [6.05, 9.96, 3.32], [5.16, 2.71, 2.1], [2.43, 7.12, 1.79], [1.74, 4.59, 10.61], [5.24, 6.39, 9.73], [7.38, 7.25, 7.82], [3.48, 9.03, 3.54], [8.22, 3.3, 8.56], [10.1, 0.44, 1.09], [3.9, 0.79, 0.28], [0.42, 1.74, 9.98]], "Si": [[5.91, 2.22, 5.69], [8.68, 10.82, 1.74], [5.08, 8.68, 3.13], [8.43, 8.31, 7.16], [2.77, 0.61, 1.4], [0.15, 1.73, 0.73], [0.97, 5.29, 9.35], [4.84, 4.26, 2.53], [9.98, 7.07, 10.74], [2.9, 10.48, 4.03], [7.31, 4.53, 4.57], [0.95, 1.46, 8.5]], "Zn": [[7.66, 10.4, 4.71], [5.51, 6.34, 5.7], [2.9, 6.36, 6.97], [6.51, 2.45, 8.65], [7.6, 10.13, 9.72], [2.06, 9.27, 8.72], [4.14, 6.96, 0.57], [9.42, 5.8, 2.67], [9.02, 4.11, 10.37], [0.73, 4.49, 1.38], [3.61, 1.1, 7.14], [5.99, 4.84, 10.56], [7.31, 7.99, 1.07], [3.19, 3.74, 9.24], [4.8, 10.6, 9.69], [5.78, 1.04, 2.97], [3.88, 9.16, 6.6], [8.22, 3.07, 2.02], [7.53, 7.54, 4.23], [0.33, 4.33, 4.94], [1.93, 6.28, 3.41], [9.92, 10.81, 7.31], [5.53, 2.13, 0.28]]}}, "density": {"method": "The volume that VASP's r²SCAN+rVV10 gave after the learned potential's quench.", "known_error": "It was 4% from the measured density (root mean square) in 45 oxide glasses and dense films.", "g_per_cm3": 4.21}, "thermal_conductivity": {"method": "Calculated by the harmonic theory of Allen and Feldman, in r²SCAN+rVV10 without spin, by our plane-wave PAW DFT code. That relaxed the cell's atoms again at its volume, to 0.003 eV/Å, and found its force constants by perturbation theory, at 500 eV and Γ. They were interpolated to 4×4×4 wavevectors, with the long-ranged forces of the Born charges. A mode's diffusivity sums its couplings to the others by the heat flux, and we gave that sum's delta function a Gaussian's standard deviation of 1.1 meV, which is four spacings of the lower half of the modes. The modes have Bose–Einstein statistics, and the structure is frozen at every temperature. Anharmonicity, the long free paths of sound waves, any electrons' heat and a film's interfaces are left out.", "known_error": "It usually reads low, and it failed its check on films. For about 55 bulk oxide glasses at room temperature, it gave a median 0.8 of the measured value, and 0.65 to 1.1 for eight in ten. About a quarter of those were measured as diffusivities, which we multiplied by our own heat capacities. For 19 oxide and nitride films the median was 0.8 too, but that range was 0.5 to 1.6, and it predicted the changes between one laboratory's films no better than assuming none. In–Zn and In–Ga–Zn oxides read 0.45 to 0.75, and no oxide of Hf or Zr could be checked. Other temperatures are nearly unchecked, and the cold values can be much lower still, as Si₃N₄'s was at 100 K.", "at_300_k_w_per_m_k": 0.652, "along_x_y_and_z_at_300_k_w_per_m_k": [0.662, 0.609, 0.685], "by_temperature_w_per_m_k": {"100 K": 0.402, "150 K": 0.508, "200 K": 0.575, "250 K": 0.62, "300 K": 0.652, "400 K": 0.694, "500 K": 0.719, "600 K": 0.734}}, "dielectric_response": {"method": "Perturbation theory in r²SCAN+rVV10 by our DFT code, on a shifted 2×2×2 mesh, with the ions' part from the harmonic modes at Γ. One soft mode can dominate that part in a cell.", "known_error": "These weren't themselves checked against measurements. In 356 oxide cells both constants were a median 2% above those of a method in VASP, whose static constant erred by about 25% against measured oxides. That one was 1.6 to 1.8 times too high for five of nine films with much La or Zr, and only 0.4 to 0.6 of the four highest measured constants, those of Nb₂O₅, SrTa₂O₆, LaLuO₃ and a bismuth borate.", "electronic_dielectric_constant": 3.09, "static_dielectric_constant": 8.19, "mean_born_charges_e": {"Ge": 3.25, "O": -1.81, "Si": 3.26, "Zn": 2.09}}, "run_times": ["r²SCAN+rVV10 relaxation, perturbation theory with a field and Allen–Feldman sums in our DFT code (100 atoms): 530 s on 16 vCPUs (AMD EPYC)."]}